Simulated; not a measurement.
{"material": "amorphous Si₇₈K₂₂ oxide", "family": "silicate glasses and oxynitrides", "design": {"base": "Si", "second": "K", "second_percent": 22, "third": null, "third_percent": 0, "fourth": null, "fourth_percent": 0, "nitrogen": 0}, "nominal_atomic_percent": {"K": 8.24, "O": 62.55, "Si": 29.21}, "method": "One cell of this glass, which learned potentials quenched from the melt and DFT then relaxed. One cell's values scatter about the glass's. Springs kept the hot anions from pairing. So fast a quench leaves more disorder than a real glass has, and the composition may really crystallise or unmix. VASP then calculated the cells in r²SCAN+rVV10 at one k-point, without spin. A cell counts as relaxed if no force is over 0.15 eV/Å. A learned potential proposes how the ions follow a strain or a field, and directions in which it slides are pinned. That can leave one cell's modulus a fifth too high. The moduli are Voigt's averages, an upper bound. Neighbours are counted within 1.32 times the cation's usual distance to its three nearest anions, and their means are over the cations. The mean bond length averages each kind of bond's median. The formation energy is from the elements' crystals and molecules, whose runs had their own cutoff and k-meshes, with no correction. The electrons' responses are plain r²SCAN's. The spectrum is of independent electrons on a finer mesh, with the empty bands raised by HSE06's shift. Tauc's line is fitted where α is 30,000 to 200,000 per cm, and no gap is given where it ends well below the cells' lowest transitions. The index is at 633 nm, from ε∞ in a finite field, with that spectrum's dispersion.", "check_against_measurements": {"summary": "Against measurements on dense films and bulk glasses of oxides and oxynitrides, this method's mean error, and its root-mean-square error in a change, were: density 1% low and 5% (45 cases); Young's modulus 18% low and 21% (29 cases); index 1% high and 3% (34 cases); dielectric constant κ 3% low and 37% (76 cases); Tauc gap 13% low and 23% (31 cases, and 1 with no value). Over amorphous materials of all sorts, they were 1% high and 2% for 50 bond lengths, and 1% high and 13% for 53 coordination numbers. No formation energy or thermal conductivity was compared.", "properties": {"density": {"bar": "met", "least_change_taken_as_resolved": "12%"}, "Young's modulus": {"bar": "missed, with an error in a change of 21% (23% among films), against a bar of 11% and 64% for predicting no change", "least_change_taken_as_resolved": "26%"}, "refractive index": {"bar": "missed, with an error in a change of 4.1% among films, against a bar of 3.5% and 19% for predicting no change", "least_change_taken_as_resolved": "7%"}, "dielectric constant κ": {"bar": "missed, with an error in a change of 37% (45% among films), against a bar of 15% and 90% for predicting no change", "least_change_taken_as_resolved": "45%"}, "Tauc gap": {"bar": "missed, with an error in a change of 23%, against a bar of 9% and 39% for predicting no change", "least_change_taken_as_resolved": "26%"}, "mean bond length": {"bar": "missed, with an error in a change of 2.7% among films, against a bar of 2% and 22% for predicting no change", "least_change_taken_as_resolved": "4%"}, "mean coordination number": {"bar": "missed, with an error in a change of 13% (15% among films), against a bar of 10% and 69% for predicting no change", "least_change_taken_as_resolved": "17%"}}}, "atoms_in_the_cell": {"K": 8, "O": 62, "Si": 29}, "density_g_per_cm3": 2.138, "youngs_modulus_gpa": 41.579, "mean_coordination": 4.432, "mean_bond_length_angstrom": 1.997, "formation_energy_ev_per_atom": -2.868, "bulk_modulus_gpa": 25.031, "shear_modulus_gpa": 16.997, "failures": [], "structure_from_the_learned_potential": {"cubic_cell_side_angstrom": 11.844, "positions_angstrom": {"K": [[6.352, 5.147, 2.97], [3.775, 2.917, 7.196], [3.065, 2.263, 2.969], [1.083, 8.929, 4.524], [6.093, 0.339, 1.564], [0.398, 4.629, 3.617], [5.939, 8.891, 8.919], [8.742, 6.701, 6.027]], "O": [[2.883, 4.653, 10.937], [9.295, 8.069, 1.05], [3.124, 9.145, 9.849], [9.437, 10.938, 6.53], [11.329, 4.299, 7.155], [4.824, 9.101, 11.776], [0.033, 8.204, 1.498], [3.388, 10.353, 5.384], [9.186, 0.757, 0.295], [9.121, 2.852, 7.331], [5.794, 9.652, 4.478], [3.766, 7.14, 7.959], [10.55, 9.377, 8.295], [7.047, 3.308, 9.189], [2.782, 1.518, 9.904], [1.519, 3.354, 8.554], [3.745, 9.007, 3.221], [7.126, 7.278, 3.903], [4.584, 5.288, 6.325], [2.098, 0.768, 6.222], [10.19, 11.032, 10.287], [8.901, 1.636, 9.652], [6.86, 10.54, 7.059], [2.601, 4.696, 1.821], [7.26, 0.248, 5.322], [11.396, 4.614, 9.75], [4.064, 6.381, 4.037], [11.389, 1.803, 6.23], [2.136, 7.362, 2.495], [4.373, 11.665, 3.303], [5.31, 1.559, 10.32], [0.317, 2.235, 10.641], [6.972, 1.3, 7.721], [10.044, 3.798, 4.943], [0.124, 10.972, 6.584], [4.563, 4.918, 8.885], [2.26, 9.231, 0.497], [4.727, 7.084, 1.668], [2.263, 6.616, 5.883], [2.925, 10.82, 7.925], [6.898, 7.707, 0.241], [5.466, 4.124, 11.183], [8.104, 10.153, 11.785], [6.421, 6.664, 7.795], [10.491, 10.377, 0.949], [4.733, 0.429, 6.636], [3.837, 1.752, 0.652], [2.724, 4.13, 4.89], [0.463, 4.35, 0.357], [9.956, 3.251, 11.552], [10.796, 8.663, 5.779], [0.818, 10.226, 9.561], [1.304, 5.95, 8.242], [1.689, 6.639, 0.066], [8.241, 9.545, 4.742], [0.658, 0.902, 8.427], [7.409, 2.516, 11.667], [10.98, 8.638, 10.869], [7.245, 9.411, 2.281], [1.627, 8.514, 7.705], [3.728, 11.323, 11.177], [4.768, 6.607, 10.925]], "Si": [[3.274, 11.499, 6.5], [2.228, 7.025, 7.459], [6.251, 2.869, 10.558], [8.069, 2.294, 8.396], [10.699, 9.888, 6.726], [7.864, 8.828, 0.916], [11.103, 9.808, 9.721], [3.866, 1.133, 11.08], [3.356, 5.51, 5.243], [11.451, 3.643, 11.049], [3.415, 9.766, 11.32], [6.349, 0.234, 6.701], [1.559, 7.868, 1.069], [10.423, 3.181, 6.318], [1.334, 1.972, 9.416], [4.369, 10.288, 4.022], [4.365, 5.086, 10.48], [8.025, 10.696, 5.825], [9.475, 11.08, 11.734], [8.906, 2.069, 11.22], [3.708, 7.434, 2.893], [0.533, 0.682, 6.828], [2.093, 9.685, 8.722], [7.058, 8.831, 3.845], [5.001, 6.044, 7.724], [0.452, 4.588, 8.393], [5.283, 7.585, 0.242], [1.985, 5.032, 0.437], [10.68, 8.784, 0.623]]}}, "structure_relaxed_by_dft": {"cubic_cell_side_angstrom": 11.807, "positions_angstrom": {"K": [[6.246, 5.08, 2.848], [3.77, 2.906, 7.174], [3.022, 2.239, 2.958], [1.102, 8.936, 4.502], [6.076, 0.268, 1.517], [0.375, 4.642, 3.589], [5.938, 8.869, 8.907], [8.745, 6.618, 5.974]], "O": [[2.855, 4.623, 10.877], [9.253, 8.031, 1.056], [3.118, 9.116, 9.832], [9.418, 10.896, 6.493], [11.282, 4.312, 7.136], [4.808, 9.094, 11.76], [0.02, 8.147, 1.492], [3.375, 10.306, 5.38], [9.164, 0.758, 0.312], [9.095, 2.857, 7.308], [5.764, 9.581, 4.488], [3.762, 7.124, 7.933], [10.529, 9.336, 8.254], [7.03, 3.316, 9.17], [2.778, 1.528, 9.874], [1.502, 3.35, 8.525], [3.724, 8.976, 3.2], [7.085, 7.211, 3.86], [4.568, 5.268, 6.302], [2.097, 0.775, 6.201], [10.147, 10.998, 10.246], [8.892, 1.655, 9.642], [6.849, 10.497, 7.038], [2.675, 4.705, 1.807], [7.246, 0.247, 5.299], [11.365, 4.618, 9.744], [4.058, 6.347, 4.024], [11.357, 1.81, 6.212], [2.116, 7.326, 2.499], [4.373, 11.63, 3.31], [5.303, 1.552, 10.276], [0.313, 2.238, 10.626], [6.97, 1.288, 7.711], [10.002, 3.796, 4.914], [0.134, 10.937, 6.555], [4.552, 4.893, 8.846], [2.236, 9.214, 0.512], [4.708, 7.061, 1.655], [2.259, 6.609, 5.858], [2.931, 10.804, 7.92], [6.871, 7.674, 0.211], [5.444, 4.124, 11.16], [8.069, 10.122, 11.751], [6.42, 6.644, 7.774], [10.461, 10.336, 0.945], [4.73, 0.426, 6.614], [3.863, 1.788, 0.656], [2.686, 4.107, 4.891], [0.481, 4.344, 0.394], [9.927, 3.264, 11.56], [10.778, 8.62, 5.736], [0.817, 10.208, 9.544], [1.295, 5.954, 8.221], [1.706, 6.622, 0.053], [8.211, 9.489, 4.715], [0.654, 0.894, 8.41], [7.381, 2.517, 11.651], [10.937, 8.601, 10.827], [7.188, 9.371, 2.271], [1.626, 8.511, 7.673], [3.693, 11.308, 11.165], [4.722, 6.599, 10.873]], "Si": [[3.269, 11.465, 6.485], [2.223, 7.019, 7.433], [6.231, 2.868, 10.535], [8.054, 2.299, 8.382], [10.677, 9.846, 6.687], [7.824, 8.79, 0.909], [11.066, 9.776, 9.683], [3.86, 1.15, 11.052], [3.338, 5.487, 5.226], [11.421, 3.649, 11.047], [3.395, 9.75, 11.302], [6.345, 0.23, 6.686], [1.55, 7.838, 1.071], [10.39, 3.187, 6.292], [1.324, 1.973, 9.396], [4.355, 10.242, 4.018], [4.339, 5.069, 10.438], [8.004, 10.647, 5.793], [9.443, 11.047, 11.698], [8.884, 2.079, 11.215], [3.693, 7.399, 2.884], [0.533, 0.685, 6.807], [2.092, 9.668, 8.706], [7.022, 8.766, 3.83], [4.996, 6.027, 7.696], [0.444, 4.593, 8.375], [5.255, 7.566, 0.229], [2.006, 5.016, 0.438], [10.638, 8.74, 0.618]]}}, "run_times": ["melt and quench on the learned potential PET-MAD-S 1.6 (with VASP's single points, to correct its pressure), 6 runs (99 atoms): 6,465 to 7,270 s each on 4 vCPUs (AMD EPYC).", "r²SCAN+rVV10 relaxation in VASP, 6 runs (99 atoms): 261 to 1,475 s each on 16 vCPUs (AMD EPYC, Intel Xeon).", "r²SCAN response to a field in VASP, 4 runs (99 atoms): 767 to 1,570 s each on 16 vCPUs (AMD EPYC, Intel Xeon).", "r²SCAN+rVV10 force constants in VASP, 4 runs (99 atoms): 610 to 938 s each on 16 vCPUs (AMD EPYC, Intel Xeon).", "r²SCAN+rVV10 elastic constants in VASP, 6 runs (99 atoms): 670 to 1,034 s each on 16 vCPUs (AMD EPYC, Intel Xeon).", "HSE06 levels in VASP, 4 runs (99 atoms): 135 to 214 s each on 16 vCPUs (AMD EPYC, Intel Xeon).", "r²SCAN optical spectrum in VASP, 4 runs (99 atoms): 458 to 959 s each on 16 vCPUs (AMD EPYC, Intel Xeon).", "r²SCAN response to a field in VASP (again, by damped steps, as the Born charges had missed their sum rule) (99 atoms): 2,000 s on 16 vCPUs (Intel Xeon)."]}